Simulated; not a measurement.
{"formula": "NiP4", "space_group": "P2_1/c", "property": "relaxed structure and formation energy", "method": {"name": "r²SCAN", "program": "dft", "known_error": "On compounds other than oxides and halides in our tests, it missed measured formation enthalpies by 0.06 eV per atom and volumes by 1.6% on average. Its competing phases and elements may have used any of our builds. Put on one zero, their energies agreed within 0.13 meV per atom in nine of ten, but about one magnetic run in fifty ended in another state."}, "notes": ["A learned potential took the relaxation's first steps, and DFT finished it. No distortion of lower symmetry was looked for, except any that an order of spins or orbitals brings, so the crystal may be unstable against one.", "The hull is built from a list of measured and predicted phases of these elements, in the same method. Most of those were relaxed by a learned potential and then loosely by DFT, which in a few left the potential's cell as it was.", "In our tests the cohesive energies of 22 transition metals missed by 0.4 eV per atom on average, and a compound carries its elements' errors in proportion.", "The states at the Fermi level are averaged over about 0.1 eV.", "A label such as P1 counts that element's sites, in the structure's order.", "The formation energy is relative to ferromagnetic fcc Ni and black P (measured enthalpies usually start from red P or else from white P, which lies higher)."], "values": {"formation_energy_eV_per_atom": -0.224, "energy_above_hull_meV_per_atom": 42, "cohesive_energy_eV_per_atom": 3.86, "band_gap_eV": 0.0, "states_at_fermi_level_per_eV_per_atom": 0.46, "unenhanced_sommerfeld_coefficient_mJ_per_K2_per_mol_of_atoms": 1.08, "density_g_per_cm3": 4.02, "volume_Å3_per_atom": 15.08, "magnetic_order": "none", "dimensions_of_bonding": 3, "is_polar": false, "nearest_neighbours_Å": {"P–P": 2.21, "Ni–P": 2.3}, "neighbours": {"Ni": "6 P (2 at 2.30, 2 at 2.34 and 2 at 2.45 Å) [NiP₆ octahedron, angles 85 to 95°]", "P1": "2 P at 2.21 Å and 2 Ni at 2.30 and 2.34 Å", "P2": "3 P (2 at 2.21 and 1 at 2.24 Å) and 1 Ni at 2.45 Å"}, "lowest_mixture_of_other_formulas": [{"formula": "NiP3", "space_group": "Im-3", "share_of_atoms": 0.8, "formation_energy_eV_per_atom": -0.333, "structure_is_from": "the Materials Project"}, {"formula": "P", "share_of_atoms": 0.2}], "energy_above_that_mixture_meV_per_atom": 42}, "structure": {"cell": {"a": 4.788, "b": 4.749, "c": 6.731, "beta": 99.81}, "sites": [["Ni", "2a", 0, 0, 0], ["P", "4e", 0.214, 0.1901, 0.7505], ["P", "4e", 0.3802, 0.6523, 0.0807]], "relaxed_in": "r²SCAN", "before_relaxation": {"source": "a calculated one from the Alexandria database", "space_group": "P2_1/c", "cell": {"a": 4.808, "b": 4.771, "c": 6.72, "beta": 100.15}, "sites": [["Ni", "2a", 0, 0, 0], ["P", "4e", 0.214, 0.1889, 0.7499], ["P", "4e", 0.3783, 0.6549, 0.0788]]}}, "notes_on_the_results": {"notes": ["Through its 6 P, Ni shares corners with 4 Ni (Ni–P–Ni 125°).", "Learned potentials relaxed some other structures of this formula and put them higher, and DFT didn't calculate them, so one may still be lower. Of those with another symmetry than this one, the nearest are in space groups C2/c and C2/m, and are estimated to lie about 55 and 65 meV per atom higher.", "The relaxed crystal is itself among the listed phases, one from Alexandria.", "No lower state came from starting with parallel or opposed spins."]}, "run_times": {"relaxation_and_ground_state": ["The learned potential PET-OMat, first guess at the structure, which DFT may not use (10 atoms): 10 s on 4 vCPUs (AMD EPYC).", "r²SCAN single point, 10 runs: from 4 s (10 atoms, 224 k-points, light settings) to 36 s (10 atoms, 224 k-points, spin-polarised, light settings) on 4 vCPUs, summing to 2.5 min.", "r²SCAN single point, 4 runs (spin-polarised, light settings): from 9 s (20 atoms, 120 k-points) to 17 s (20 atoms, 112 k-points) on 16 vCPUs, summing to 48 s.", "r²SCAN relaxation, 2 runs (10 atoms): 16 s (616 k-points, 4 steps) and 29 s (280 k-points, 6 steps) on 16 vCPUs.", "r²SCAN single point with band energies (10 atoms, 288 k-points, bands at 420 k-points): 27 s on 4 vCPUs (Intel Xeon 6975P-C).", "Together these used 37 vCPU-minutes."]}}